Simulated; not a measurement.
{"formula": "Na3BiPu2S6", "space_group": "C2/m", "property": "electric field gradients and quadrupole couplings", "method": {"name": "r²SCAN", "program": "dft", "known_error": "In our tests on 74 crystals, none a known magnet or with a U, 83 quadrupole couplings lay typically 10% from the measured ones, but small ones can be far off, and in four salts with nearly degenerate d orbitals Fe's Mössbauer splittings were mostly 1.6 to 3 times too large."}, "notes": ["The gradients are for atoms at rest. Vzz is the tensor's principal value of largest size. A coupling is the size of eQVzz/h, for the isotope's tabulated quadrupole moment Q (Stone, IAEA, INDC(NDS)-0833, 2021, and for Bi arXiv:2503.19488). A site's number counts its element's sites in the structure's order. The gradients are calculated with harder PAW data than usual, which can change the gradients at elements other than Bi by about a tenth.", "Spin–orbit coupling is left out, which can move the gradients at and beside Bi and Pu. In our tests it moved some heavy elements' by next to nothing, and Bi's in Bi₂Se₃ by over half.", "The remaining notes are on the crystal's structure and ground state.", "A partly filled 5f shell has several states in r²SCAN, and a calculation can end in one that is up to 0.1 eV per atom above the lowest, with another gap and another ranking of the magnetic orders.", "r²SCAN puts the filled 5f levels of plutonium too high and the empty ones too low, so the real gap may be much wider than r²SCAN's.", "With spin–orbit coupling a gap in r²SCAN is usually too narrow, so it needn't be nearer the real one than the gap without.", "r²SCAN can choose the wrong magnetic order, or give one to a crystal that really has none."], "caution": "Some of these results are doubtful; see the notes after them.", "values": {"sites": {"Na1": {"Vzz_1e21_V_per_m2": 0.155, "asymmetry": 0.95, "isotope": "23Na", "quadrupole_coupling_size_MHz": 0.389, "highest_NQR_line_MHz": 0.222}, "Na2": {"Vzz_1e21_V_per_m2": 0.088, "asymmetry": 0.9, "isotope": "23Na", "quadrupole_coupling_size_MHz": 0.222, "highest_NQR_line_MHz": 0.125}, "Bi": {"Vzz_1e21_V_per_m2": -5.62, "asymmetry": 0.06, "Vzz_axis": "at 56° to its shortest bond (to S)", "isotope": "209Bi", "quadrupole_coupling_size_MHz": 57.3, "highest_NQR_line_MHz": 9.55}, "Pu": {"Vzz_1e21_V_per_m2": null}, "S1": {"Vzz_1e21_V_per_m2": 5.86, "asymmetry": 0.23, "isotope": "33S", "quadrupole_coupling_size_MHz": 9.84, "highest_NQR_line_MHz": 4.97}, "S2": {"Vzz_1e21_V_per_m2": 5.96, "asymmetry": 0.24, "isotope": "33S", "quadrupole_coupling_size_MHz": 10.0, "highest_NQR_line_MHz": 5.04}}}, "structure": {"cell": {"a": 7.075, "b": 12.252, "c": 7.029, "beta": 109.6}, "sites": [["Na", "2a", 0, 0, 0], ["Na", "4g", 0, 0.3364, 0], ["Bi", "2d", 0, 0.5, 0.5], ["Pu", "4h", 0, 0.167, 0.5], ["S", "4i", 0.2421, 0, 0.7332], ["S", "8j", 0.2455, 0.3322, 0.7337]], "relaxed_in": "r²SCAN", "starting_structure": "a calculated one from the Alexandria database"}, "ground_state": {"method": "r²SCAN", "program": "dft", "energy_above_hull_meV_per_atom": 0, "magnetic_order": "antiferromagnetic"}, "notes_on_the_results": {"notes": ["In 10²¹ V/m², Vzz comes out as +10.0 (asymmetry 0.47) at Pu. That isn't given as a value, since the f shell may be partly filled, and this calculation can't be relied on for which of its orbitals are filled.", "By Löwdin's projections, Bi's p orbital along the axis of Vzz holds 0.72 electrons, and the two across it 0.68 each on average. These counts move charge from anions to cations, so they compare only between sites with like neighbours, and to about 0.03 electron. In our tests an imbalance of under 0.2 electron followed the gradient poorly.", "The gradients are those of the magnetic state, whose order, uneven filling of the orbitals or slight distortion can give a site a gradient or an asymmetry that the structure's symmetry forbids. Where it makes a site's atoms differ, the largest is given. Vzz runs from −0.07 to +0.15 at Na1, from +5.37 to +5.86 at S1 and from +5.38 to +5.96 at S2. An NQR line leaves out the hyperfine field of that order, which would split it.", "Where the asymmetry is near 1, Vzz's sign and axis say little.", "The remaining notes are on the crystal's structure and ground state.", "The ground state's moments on plutonium are the spins alone, without the orbital moments that spin–orbit coupling brings. The real moments on plutonium, and their order, may be quite different, or they may vanish.", "In its magnetic order, a distortion shifts atoms by up to 0.02 Å, which is averaged out in the structure that is given.", "The ground state's band edges weren't searched for again with spin–orbit coupling, so its gap with that may be too wide."]}, "run_times": {"this_property": ["r²SCAN single point with electric field gradients (48 atoms, 48 k-points, spin-polarised, 800 eV cutoff): 11 min on 32 vCPUs (AMD EPYC).", "r²SCAN single point (48 atoms, 48 k-points, spin-polarised): 15 min on 32 vCPUs (Intel Xeon).", "Together these used 14 vCPU-hours."]}}